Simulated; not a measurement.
{"formula": "LiErO2", "space_group": "P2_1/c", "property": "orbital make-up of the electronic states", "method": {"name": "r²SCAN, with Löwdin's projections of the states", "program": "our DFT code", "known_error": "In our tests on 61 crystals, our DFT code and VASP agreed within 0.05 eV on a centre and 1 point on a share nine times in ten, but another choice of orbitals often changes a share by 10 to 60% of itself, and typically moves a centre by 0.1 eV, or by 0.3 for an early metal's d and 0.7 for a metal's p."}, "notes": ["Our DFT code projects the states on free atoms' orbitals, made orthogonal by Löwdin's method, and our own script averages over energy, so counts and shares are approximate.", "A shell's centre is the mean energy of the middle 80% of its filled states, over all its element's atoms, and its marks are the means around their 10% and 90% points. Its count includes its share of the bonds, so a formally empty shell has one too.", "What a shell has below the lowest energy that is counted, as in the 2s bands of N, O and F, is left out, so its count can be short.", "Energies are from the valence-band top, and states are counted down to −12 eV. A shell may have gaps between its marks, so its centre is a mean and needn't be a level. Weight in a distant band can pull a mark far out, and the centre too.", "The shares of the highest filled and the lowest empty state are means over any states that are degenerate with them. Those within 0.3 eV can differ, since a flatter band nearby can outweigh that state.", "The d shell of Er is wide enough to take in part of the neighbours' states, so its weight in the filled states can be too high.", "The remaining notes are on the crystal's structure and ground state.", "A real form can lie above another if it is made at high pressure or temperature. DFT can also misrank two forms, as r²SCAN puts rutile above anatase, and hcp Co above bcc.", "Er is calculated as trivalent, with its 4f electrons held in the core, so their moment and levels are left out. Its PAW file is pslibrary's, regenerated with an added f projector that was set by agreement with VASP.", "The gap in r²SCAN is usually too narrow, but the 4f levels that are left out, above all Pr's and Tb's, can really lie inside a wide gap, and make the real one narrower still."], "caution": "Some of these results are doubtful; see the notes after them.", "structure": {"cell": {"a": 6.078, "b": 6.09, "c": 6.158, "beta": 119.01}, "sites": [["Li", "4e", 0.2115, 0.1543, 0.4395], ["Er", "4e", 0.2653, 0.6302, 0.5198], ["O", "4e", 0.0453, 0.6091, 0.7361], ["O", "4e", 0.4906, 0.1692, 0.1596]], "relaxed_in": "r²SCAN", "starting_structure": "a measured one from the Crystallography Open Database"}, "values": {"filled_shells": {"Er 5d": {"electrons_per_atom": 1.3, "centre_eV": -2.08, "lower_mark_eV": -2.9, "upper_mark_eV": -1.1}, "O 2p": {"electrons_per_atom": 5.0, "centre_eV": -1.45, "lower_mark_eV": -2.6, "upper_mark_eV": -0.4}}, "shares_within_0.3_eV_of_the_valence_band_top_percent": {"O 2p": 95, "Er 5d": 1, "the rest": 3}, "shares_within_0.3_eV_of_the_conduction_band_bottom_percent": {"O 2p": 3, "Er 5d": 1, "the rest": 96}, "shares_of_the_highest_filled_state_percent": {"O 2p": 96, "Er 5d": 1, "the rest": 3}, "shares_of_the_lowest_empty_state_percent": {"Er 5d": 1, "the rest": 99}}, "ground_state": {"method": "r²SCAN", "program": "our DFT code", "energy_above_hull_meV_per_atom": 13, "magnetic_order_without_4f_moments": "none"}, "notes_on_the_results": {"notes": ["The rest of the states lies in shells that aren't named, such as most elements' outer s, or in no orbital, as between the atoms. At the conduction-band bottom it is so large that the named shells are a poor description. Most metals' empty p shells aren't projected on, so their neighbours' counts and shares take in part of that weight.", "The remaining notes are on the crystal's structure and ground state.", "The crystal lies 13 meV per atom above another structure of this formula, one built by analogy with a form of LiDyO₂, in space group Pnma."]}, "run_times": {"this_property": ["Our DFT code, r²SCAN single point with density of states (16 atoms, 100 k-points, 1,089-point k-mesh for the density of states): 30 s on 16 vCPUs (AMD EPYC)."]}}